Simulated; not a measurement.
{"formula": "RhPd14In", "space_group": "Amm2", "property": "band gap", "method": {"name": "HSE06, without phonons or spin–orbit coupling", "program": "dft", "known_error": "In our tests HSE06 closed several narrow gaps, of up to 0.3 eV, and an optical one of 0.75 eV. A zero can also be false where the real crystal has a lower symmetry."}, "notes": ["The remaining notes are on the crystal's structure and ground state.", "r²SCAN can give a metal moments that are too large, or that the real one lacks, and can choose the wrong order."], "caution": "The crystal's structure or ground state is in some doubt; see the notes after the results.", "structure": {"cell": {"a": 9.097, "b": 5.555, "c": 9.605}, "sites": [["Rh", "2a", 0, 0, 0], ["Pd", "2b", 0.5, 0, 0.1662], ["Pd", "2b", 0.5, 0, 0.6669], ["Pd", "4c", 0.2485, 0, 0.8349], ["Pd", "4c", 0.252, 0, 0.3337], ["Pd", "4d", 0, 0.2503, 0.2519], ["Pd", "4e", 0.5, 0.2497, 0.9163], ["Pd", "8f", 0.2488, 0.2484, 0.0835], ["In", "2a", 0, 0, 0.5007]], "relaxed_in": "r²SCAN", "starting_structure": "a calculated one from the Alexandria database"}, "values": {"band_gap_eV": 0.0}, "ground_state": {"method": "r²SCAN", "program": "dft", "energy_above_hull_meV_per_atom": 43, "band_gap_eV": 0.0, "magnetic_order": "ferromagnetic"}, "notes_on_the_results": {"notes": ["Neither spin has a gap at the Fermi level in HSE06.", "The remaining notes are on the crystal's structure and ground state.", "The ground state leaves out spin–orbit coupling, which is strong on Rh, and can change or remove the moments, and with them the order and any gap."]}, "run_times": {"this_property": ["HSE06 single point with band energies (16 atoms, 75 k-points, bands at 11 k-points, spin-polarised): 6.8 min on 16 vCPUs (Intel Xeon).", "HSE06 single point (16 atoms, 75 k-points, spin-polarised): 3.7 min on 16 vCPUs (Intel Xeon).", "Together these used 2.8 vCPU-hours."]}}